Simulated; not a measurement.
{"formula": "LaOs4Sb12", "space_group": "Im-3", "property": "relaxed structure and ground state", "method": {"name": "r²SCANh", "program": "dft", "in_general": "The crystal is relaxed with density functional theory in a plane-wave PAW code, using r²SCANh, a hybrid of r²SCAN with a tenth of exact exchange, with spin. DFT starts from a learned potential's guess (PET-MAD or PET-OMat) where that lies near the starting structure, and from the starting structure too where the guess goes far. A few collinear magnetic orders are tried wherever a moment survives, and the relaxation keeps the starting symmetry unless such an order lowers it. All this is at 0 K, for perfectly ordered crystals, without zero-point energy, spin–orbit coupling, a Hubbard U or long-range dispersion forces. Here r²SCAN relaxes each crystal first and searches its magnetic orders. r²SCANh then relaxes it again on a coarser k-mesh, and its energy is corrected to the usual mesh by the change that r²SCAN shows between the two. That leaves an error of about 2 meV per atom in an insulator, and up to 20 in a metal. Where both functionals give a crystal no moments and a gap of over 0.15 eV, and r²SCAN shows that the coarser mesh displaces its structure, that is corrected in the same way."}, "notes": ["r²SCANh began from r²SCAN's result, and ran on a coarser k-mesh. Its energy is corrected to the usual mesh by the change that r²SCAN shows between the two, which in a metal leaves it uncertain by 5 to 20 meV per atom."], "values": {"volume_Å3_per_atom": 23.93, "density_g_per_cm3": 9.64, "formation_energy_eV_per_atom": -0.307, "band_gap_eV": 0.0, "magnetic_order": "ferromagnetic", "net_spin_moment_μB_per_formula_unit": 0.69, "largest_atomic_spin_moment_μB": 0.1}, "structure": {"cell": {"a": 9.335}, "sites": [["La", "2a", 0, 0, 0], ["Os", "8c", 0.25, 0.25, 0.25], ["Sb", "24g", 0, 0.1567, 0.3401]], "relaxed_in": "r²SCANh", "starting_structure": "a calculated one from the Materials Project", "before_relaxation": {"space_group": "Im-3", "cell": {"a": 9.366}, "sites": [["La", "2a", 0, 0, 0], ["Os", "8c", 0.25, 0.25, 0.25], ["Sb", "24g", 0, 0.1574, 0.3404]]}}, "notes_on_the_results": {"notes": ["Relaxed LaOs₄Sb₁₂: space group Im-3, 17 atoms in the primitive cell, 23.93 Å³ per atom, 9.64 g/cm³", "Neighbours: La has 12 Sb at 3.50 Å [distorted icosahedron]. Os has 6 Sb at 2.63 Å [octahedron, angles 84 to 96°]. Sb has 2 Os at 2.63 Å (125° apart), 2 Sb at 2.93 and 2.98 Å and 1 La at 3.50 Å.", "Formation energy: −0.307 eV per atom, from double hcp La (space group P6_3/mmc), hcp Os (space group P6_3/mmc) and rhombohedral Sb (space group R-3m).", "Magnetism: ferromagnetic, with a net moment of 0.69 μB per formula unit (μ₀M = 0.020 T). The moments within atomic spheres, whose radii are about 0.4 of each atom's shortest bond and so grow with it, are Os 0.10 μB. r²SCAN gives smaller moments or none. These came from a start with parallel high spins in r²SCANh, which ended 2 meV per atom below its run from r²SCAN's state, before any atom moved. Opposed spins of that size weren't tried, so they may lie lower.", "r²SCAN had relaxed the crystal to 24.17 Å³ per atom.", "Band gap (r²SCANh): none, so it is a metal."]}, "run_times": {"this_calculation": ["r²SCAN single point, 7 runs (17 atoms): from 7 s (3×3×3 k-mesh) to 18 s (6×6×6 k-mesh) on 4 vCPUs (AMD EPYC), summing to 89 s.", "r²SCAN single point, 3 runs (17 atoms, spin-polarised): from 11 s (6×6×6 k-mesh) to 18 s (5×5×5 k-mesh, light settings) on 16 vCPUs, summing to 41 s.", "r²SCAN relaxation (17 atoms, 5×5×5 k-mesh, 5 steps): 26 s on 16 vCPUs (Intel Xeon).", "r²SCANh single point (17 atoms, 3×3×3 k-mesh): 86 s on 16 vCPUs (Intel Xeon).", "r²SCANh single point, 2 runs (17 atoms, 3×3×3 k-mesh, spin-polarised): 74 s to 1.8 min each on 32 vCPUs (AMD EPYC).", "r²SCANh relaxation (17 atoms, 3×3×3 k-mesh, spin-polarised, 4 steps): 3.5 min on 32 vCPUs (AMD EPYC).", "r²SCANh relaxation (17 atoms, 3×3×3 k-mesh, 4 steps): 4.6 min on 16 vCPUs (Intel Xeon).", "Together these used 5.5 vCPU-hours."]}}